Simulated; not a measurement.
{"formula": "Ba2Bi2O2S3", "space_group": "C2/m", "property": "surface energy and band edges", "of": {"face": "(0 1 0)", "termination": "S (out of Ba2Bi2O2S3), with Ba2Bi2O2S2 (out of Ba2Bi2O2S3) at 2.03 Å and Ba2Bi2O2S3 at 4.06 Å beneath it as cut"}, "method": {"name": "r²SCAN+rVV10 on a slab, with HSE06 for the band edges that are marked so", "program": "dft", "known_error": "In our tests on ten faces, ionisation energies were on average 0.4 eV off in HSE06 and 0.8 in r²SCAN, and up to 1.1 and 1.7 too low (MgO), and seven faces' affinities 0.3 and 0.4 eV off on average, and up to 0.9 and 1.2; the surface energy is untested."}, "notes": ["The cut isn't flat, but goes round some atoms.", "The cut breaks 7.4 Ba–S (3.36 to 3.57 Å), 7.4 Bi–S (2.79 to 2.91 Å) and 3.7 Ba–O (2.58 Å) bonds per nm², for the two new faces together.", "The slab is bare and stoichiometric. A learned potential (PET-OMat) chose its cut and starting positions, from which r²SCAN+rVV10 relaxed it, with its middle held. A reconstruction may have been missed.", "The remaining notes are on the crystal's structure and ground state.", "Without spin–orbit coupling, the gap in r²SCAN+rVV10 of a compound of Pb, Bi or Po can be far wider than the real one, as it is in PbTe and Bi₂Te₃.", "With spin–orbit coupling a gap in r²SCAN+rVV10 is usually too narrow, so it needn't be nearer the real one than the gap without."], "caution": "Some of these results are doubtful; see the notes after them.", "structure": {"cell": {"a": 13.59, "b": 4.06, "c": 9.697, "beta": 124.8}, "sites": [["Ba", "4i", 0.0911, 0, 0.3905], ["Bi", "4i", 0.3139, 0, 0.8697], ["O", "4i", 0.3147, 0, 0.6573], ["S", "2a", 0, 0, 0], ["S", "4i", 0.3581, 0, 0.2723]], "relaxed_in": "r²SCAN+rVV10", "starting_structure": "a calculated one, made by putting other elements into a structure from the Materials Project or the Crystallography Open Database and relaxing it with the learned potential PET-OMat", "slab": {"atoms": 81, "thickness_A": 18.3, "surface_cell": {"a": 9.7, "b": 11.33, "gamma": 80.1}}}, "values": {"surface_energy_J_per_m2": 0.69, "ionisation_energy_eV": 4.92, "electron_affinity_eV": 3.05, "ionisation_energy_hse06_eV": 5.13, "electron_affinity_hse06_eV": 2.91, "gap_at_face_eV": 1.88, "tensile_surface_stress_averaged_over_directions_N_per_m": -0.3, "outer_atoms_move_out_from_slab_middle_A": {"S": -0.47}}, "ground_state": {"method": "r²SCAN+rVV10", "program": "dft", "energy_above_hull_meV_per_atom": 0, "magnetic_order": "none"}, "notes_on_the_results": {"notes": ["Relaxing moves Ba atoms by up to 1.1 Å, so the values are of a face that has rearranged, and may no longer end as it was cut.", "The surface energy isn't converged with thickness: a thinner slab gives 0.79 J/m².", "The gap at the face isn't converged with thickness: a thinner slab's is at most 1.22 eV.", "The surface stress isn't converged with thickness: a thinner slab gives 0.1 N/m.", "The values leave out spin–orbit coupling, which takes the crystal's gap from 1.88 to 1.48 eV, and can move both band edges.", "Another cut of this face gives 0.86 J/m²."]}, "run_times": {"this_property": ["The learned potential PET-OMat, first guess at the structure, which DFT may not use (9 atoms): 6 s on 4 vCPUs (AMD EPYC).", "The learned potential PET-OMat, screening and relaxations of candidate slabs, 3 runs (at most 128 atoms): from 24 s (1 face) to 3.2 min (14 faces) on 16 vCPUs (AMD EPYC), summing to 4.5 min.", "r²SCAN+rVV10 relaxation in a fixed cell, 8 runs (cell with vacuum): from 14 s (18 atoms, 8 k-points, 8 steps) to 97 s (81 atoms, 4 k-points, 8 steps) on 16 vCPUs, summing to 6.8 min.", "r²SCAN+rVV10 single point, 4 runs: from 13 s (9 atoms, 72 k-points) to 35 s (18 atoms, 15 k-points, cell with vacuum) on 4 vCPUs (Intel Xeon), summing to 87 s.", "r²SCAN+rVV10 single point, 12 runs: from 7 s (9 atoms, 153 k-points) to 69 s (81 atoms, 6 k-points, cell with vacuum) on 16 vCPUs, summing to 6.0 min.", "r²SCAN+rVV10 single point with band energies, 4 runs (cell with vacuum): from 36 s (27 atoms, 15 k-points, bands at 32 k-points) to 2.0 min (54 atoms, 9 k-points, bands at 20 k-points) on 16 vCPUs, summing to 5.8 min.", "r²SCAN+rVV10 single point with band energies, 2 runs (9 atoms, bands at 1 k-point): 11 s (36 k-points) and 13 s (54 k-points) on 4 vCPUs (Intel Xeon).", "HSE06 single point with band energies (9 atoms, 54 k-points, bands at 4 k-points): 20 s on 16 vCPUs (Intel Xeon).", "HSE06 single point, 4 runs (cell with vacuum): from 38 s (18 atoms, 9 k-points) to 2.9 min (54 atoms, 4 k-points) on 16 vCPUs, summing to 6.8 min.", "Together these used 8.2 vCPU-hours.", "These runs were for 4 cuts of its faces together."]}}